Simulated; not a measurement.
{"guest": "Ge", "face": "hexagonal MoSi₂(10-11)", "about": "Ge in place of Mo, from the face inwards. That bears on whether it gathers at the face of a growing film of MoSi2, or is buried in it. The face was cut from the crystal with a = 4.61, c = 6.60 Å, with Si outermost.", "method": "Plane-wave PAW DFT in VASP 6.6.1, with its usual datasets at 450 eV. rev-vdW-DF2 made the structures, from the proposals of the learned potential PET-MAD. RPBE, BEEF-vdW and r²SCAN+rVV10 are single points on those, with all lengths scaled to each one's own lattice. The face is an ideal one, in a small cell with no other defect, and energies are electronic unless they say otherwise. The slab is Mo18Si40, 10.2 Å thick with its lowest 18 atoms held, in a cell of 0.71 nm² by 23.8 Å. Its k-mesh is 3×3 for structures and 4×4 shifted for energies, which are extrapolated from a Gaussian smearing of 0.2 eV, and have a dipole correction. The slab's runs have no spin, and each state was tested for a magnet from one start in rev-vdW-DF2. Against rev-vdW-DF2's, lengths are +0.5% in RPBE, +0.0% in BEEF-vdW, -0.5% in r²SCAN+rVV10. The guest is counted from solid Ge, and the atom that it replaces from solid Mo, which needn't be in equilibrium with this compound.", "search": "One Mo atom was replaced in each of 4 of its planes. At each site, PET-MAD relaxed 32 starts up to 1.5 Å off the site, and DFT the lowest one or two that stayed within 2.4 Å of it and left the other atoms on theirs. Any structure in which whole planes of the film had slid was set aside, even if lower, since these values are for the unfaulted film. The guest may be lower between the atoms, on top of the face, or where a neighbour has filled the site, none of which is sought here, and nor is any barrier.", "known_errors": ["Our check against measurements, mostly quoted ones, had only lone atoms in pure metals, with no halogen and only two on a lattice site. It added the interstitials' zero-point energies. For the deepest H's energy against the enthalpy of solution in the bulk, in 14 cases (H), rev-vdW-DF2 was off by a mean 0.11 eV (24% of their mean size), and by 21% in the changes between them, which met our mark. The first figure is 42% in RPBE, 52% in BEEF-vdW and 23% in r²SCAN+rVV10. For the face's state against the deepest, beside the enthalpy of segregation, in 15 cases (C, S, Si and H), rev-vdW-DF2 was off by a mean 0.29 eV (23% of their mean size), and by 56% in the changes between them, which missed our mark. The first figure is 25% in RPBE, 25% in BEEF-vdW and 30% in r²SCAN+rVV10. Those on a lattice site were off by 0.70 eV (50%) and 0.75 eV (79%), against measurements that we had marked beforehand as weak.", "In random samples, the differences between a case's states and tops moved by a mean 0.01 eV (1% of their mean size) and at most 0.10 eV, in 174 cases, with two more k-points each way in rev-vdW-DF2. Lone atoms' formation energies then moved by a mean 0.01 eV (1% of their mean size) and at most 0.14 eV, in 171 cases. The Bader charges' grid wasn't tested.", "Our DFT code, a second code with its own datasets, differed on the energies between states and tops by a mean 0.02 eV (1% of their mean size) and at most 0.14 eV, in 122 cases, and in r²SCAN+rVV10 by a mean 0.02 eV (1% of their mean size) and at most 0.15 eV, in 122 cases. It didn't repeat the formation energies.", "On lattice sites, a larger slab moved those differences in rev-vdW-DF2 by a mean 0.11 eV (13% of their mean size) and at most 0.53 eV, in 18 cases, and the formation energies by a mean 0.09 eV (5% of their mean size) and at most 0.59 eV, in 20 cases.", "Between the atoms, a larger slab moved those differences in rev-vdW-DF2 by a mean 0.08 eV (4% of their mean size) and at most 0.37 eV, in 9 cases, and the formation energies by a mean 0.05 eV (4% of their mean size) and at most 0.20 eV, in 9 cases.", "With three times the starts, on the same potential, 1 of 119 states and 1 of 15 tops were new or over 0.05 eV lower."], "sites": [{"site_under_the_outermost_atoms_Å": 1.2, "the_guest_lies": "beside or over the vacancy, rather than in it", "formation_energy_eV": {"rev-vdW-DF2": 2.03, "RPBE": 2.15, "BEEF-vdW": 2.2, "r²SCAN+rVV10": 2.41, "range": "0.38 eV, 17% of their mean size", "signs": "agree"}, "energy_over_that_at_4.6_Å_eV": {"rev-vdW-DF2": -2.48, "RPBE": -2.42, "BEEF-vdW": -2.55, "r²SCAN+rVV10": -2.64, "range": "0.22 eV, 9% of their mean size", "signs": "agree"}, "in_rev-vdW-DF2": {"move_off_the_site_Å": 1.27, "height_over_the_clean_face's_outermost_atoms_Å": -0.2, "nearest_neighbours_Å": {"Si": [2.59, 2.68, 2.8, 2.81], "Mo": [2.8]}, "bader_charge_e": 0.02, "largest_move_of_a_film_atom_Å": 0.42, "it_and_its_neighbours_Å": "Ge 0.00 0.00 -0.20; Si 1.38 2.19 -0.39; Si -0.70 -2.57 0.11; Si 0.66 -1.77 -2.27; Mo 2.40 -0.01 -1.65; Si -1.89 2.07 -0.02"}}, {"site_under_the_outermost_atoms_Å": 1.7, "the_guest_lies": "beside or over the vacancy, rather than in it", "formation_energy_eV": {"rev-vdW-DF2": 1.74, "RPBE": 1.85, "BEEF-vdW": 1.96, "r²SCAN+rVV10": 2.05, "range": "0.31 eV, 16% of their mean size", "signs": "agree"}, "energy_over_that_at_4.6_Å_eV": {"rev-vdW-DF2": -2.78, "RPBE": -2.72, "BEEF-vdW": -2.79, "r²SCAN+rVV10": -3.0, "range": "0.28 eV, 10% of their mean size", "signs": "agree"}, "in_rev-vdW-DF2": {"move_off_the_site_Å": 2.08, "height_over_the_clean_face's_outermost_atoms_Å": 0.19, "nearest_neighbours_Å": {"Si": [2.48, 2.67, 2.7, 2.87, 3.02], "Mo": [2.72]}, "bader_charge_e": 0.08, "largest_move_of_a_film_atom_Å": 0.3, "it_and_its_neighbours_Å": "Ge 0.00 0.00 0.19; Si 0.82 -2.26 -0.45; Si 1.93 1.83 -0.03; Si -0.49 2.54 -0.61; Mo -2.27 0.69 -1.14; Si -0.95 -1.27 -2.20; Si -2.42 -1.81 -0.03"}}, {"site_under_the_outermost_atoms_Å": 2.4, "the_guest_lies": "in the site", "formation_energy_eV": {"rev-vdW-DF2": 3.66, "RPBE": 3.72, "BEEF-vdW": 3.85, "r²SCAN+rVV10": 4.06, "range": "0.40 eV, 10% of their mean size", "signs": "agree"}, "energy_over_that_at_4.6_Å_eV": {"rev-vdW-DF2": -0.85, "RPBE": -0.84, "BEEF-vdW": -0.89, "r²SCAN+rVV10": -1.0, "range": "0.16 eV, 18% of their mean size", "signs": "agree"}, "in_rev-vdW-DF2": {"move_off_the_site_Å": 0.37, "height_over_the_clean_face's_outermost_atoms_Å": -2.46, "nearest_neighbours_Å": {"Si": [2.53, 2.55, 2.56, 2.59, 2.64, 2.71, 2.72, 2.73, 3.05], "Mo": [2.87, 2.98]}, "bader_charge_e": -0.14, "largest_move_of_a_film_atom_Å": 0.36, "it_and_its_neighbours_Å": "Ge 0.00 0.00 -2.46; Si 2.47 0.46 -2.18; Si 1.22 0.15 -4.69; Si -0.18 2.34 -3.48; Si -1.35 -0.49 -0.30; Si 1.10 -0.02 -0.05; Si 1.15 -2.28 -3.35; Si -1.39 -1.81 -3.93; Si -2.70 0.19 -2.80; Mo 0.96 2.43 -1.26; Mo -1.32 0.64 -5.05; Si -1.49 2.01 -0.70"}}, {"site_under_the_outermost_atoms_Å": 4.6, "the_guest_lies": "in the site", "formation_energy_eV": {"rev-vdW-DF2": 4.52, "RPBE": 4.56, "BEEF-vdW": 4.75, "r²SCAN+rVV10": 5.05, "range": "0.53 eV, 11% of their mean size", "signs": "agree"}, "in_rev-vdW-DF2": {"move_off_the_site_Å": 0.45, "height_over_the_clean_face's_outermost_atoms_Å": -4.31, "nearest_neighbours_Å": {"Si": [2.55, 2.57, 2.57, 2.64, 2.75, 2.77, 2.8, 2.85, 3.03], "Mo": [2.87, 2.93]}, "bader_charge_e": -0.07, "largest_move_of_a_film_atom_Å": 0.34, "it_and_its_neighbours_Å": "Ge 0.00 0.00 -4.31; Si 2.05 1.48 -3.98; Si -1.27 1.96 -3.24; Si -2.33 -1.05 -4.60; Si 0.21 2.21 -5.75; Si 2.08 -0.84 -2.73; Si -1.23 -0.60 -1.90; Si -0.94 -0.66 -6.86; Si 0.14 -2.70 -3.39; Mo 0.67 1.10 -1.75; Mo -2.24 1.36 -5.61; Si 1.58 0.12 -6.89"}}], "doubts": ["Some of these results are doubtful; see the notes after them."], "notes_on_the_results": {"doubts": ["The state at 2.4 Å isn't the lowest that was found. A structure with one of the film's atoms moved by over 1.5 Å lies 1.41 eV lower, in rev-vdW-DF2 on the structures' mesh, and such structures weren't sought for themselves."]}, "run_times": ["rev-vdW-DF2 single points on a crystal at several volumes in VASP, 3 runs (1 to 9 atoms): 353 to 756 s each on 16 vCPUs (AMD EPYC, Intel Xeon).", "RPBE single points on a crystal at several volumes in VASP, 3 runs (1 to 9 atoms): 25 to 166 s each on 16 vCPUs (AMD EPYC, Intel Xeon).", "BEEF-vdW single points on a crystal at several volumes in VASP, 3 runs (1 to 9 atoms): 414 to 733 s each on 16 vCPUs (AMD EPYC).", "r²SCAN+rVV10 single points on a crystal at several volumes in VASP, 3 runs (1 to 9 atoms): 94 to 584 s each on 16 vCPUs (AMD EPYC).", "a search with the learned potential PET-MAD, 5 runs (58 atoms): 49 to 123 s each on 16 vCPUs (AMD EPYC).", "rev-vdW-DF2 relaxation of a slab in VASP, with the learned potential PET-MAD choosing the steps, 13 runs (58 atoms): 481 to 1,678 s each on 16 vCPUs (AMD EPYC, Intel Xeon).", "rev-vdW-DF2 single point on a slab in VASP, with Bader's charges by critic2, 7 runs (58 atoms): 382 to 591 s each on 16 vCPUs (AMD EPYC, Intel Xeon).", "RPBE, BEEF-vdW and r²SCAN+rVV10 single points on a slab in VASP, 5 runs (58 atoms): 1,536 to 2,065 s each on 16 vCPUs (AMD EPYC, Intel Xeon).", "rev-vdW-DF2 test for spin in VASP, 5 runs (58 atoms): 1,005 to 2,127 s each on 16 vCPUs (AMD EPYC, Intel Xeon)."]}